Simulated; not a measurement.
{"formula": "GdRu2", "space_group": "P6_3/mmc", "property": "relaxed structure and ground state", "method": {"name": "vdW-DF-cx", "program": "VASP 6.6.1", "in_general": "The crystal is relaxed with density functional theory in VASP, a plane-wave PAW code, using vdW-DF-cx, a nonlocal van der Waals functional, with spin. DFT starts from a learned potential's guess (PET-MAD or PET-OMat) where that lies near the starting structure, and from the starting structure too where the guess goes far. A few collinear magnetic orders are tried wherever a moment survives, and the relaxation keeps the starting symmetry unless such an order lowers it. All this is at 0 K, for perfectly ordered crystals, without zero-point energy, spin–orbit coupling or a Hubbard U. VASP gives the energies, forces and stresses, and our own optimiser moves the atoms and the cell, with the stress corrected for the finite cutoff."}, "structure": {"cell": {"a": 5.212, "c": 8.894}, "sites": [["Gd", "4f", "1/3", "2/3", 0.0671], ["Ru", "2a", 0, 0, 0], ["Ru", "6h", 0.83, 0.66, 0.25]], "relaxed_in": "vdW-DF-cx", "starting_structure": "a calculated one from the Open Quantum Materials Database", "before_relaxation": {"space_group": "P6_3/mmc", "cell": {"a": 5.271, "c": 8.945}, "sites": [["Gd", "4f", "1/3", "2/3", 0.0667], ["Ru", "2a", 0, 0, 0], ["Ru", "6h", 0.8298, 0.6596, 0.25]]}}, "values": {"volume_Å3_per_atom": 17.44, "density_g_per_cm3": 11.41, "formation_energy_eV_per_atom": -0.245, "band_gap_eV": 0.0, "magnetic_order": "ferromagnetic", "net_spin_moment_μB_per_formula_unit": 6.84, "largest_atomic_spin_moment_μB": 6.97}, "notes_on_the_results": {"notes": ["Relaxed GdRu₂: space group P6_3/mmc, 12 atoms in the primitive cell, 17.44 Å³ per atom, 11.41 g/cm³", "Neighbours: Gd has 12 Ru (9 at 3.07 and 3 at 3.18 Å) and 4 Gd (3 at 3.24 and 1 at 3.25 Å). Ru1 has 6 Ru at 2.70 Å and 6 Gd at 3.07 Å [icosahedron]. Ru2 has 6 Ru (2 at 2.55, 2 at 2.66 and 2 at 2.70 Å) and 6 Gd (4 at 3.07 and 2 at 3.18 Å) [icosahedron].", "Formation energy: −0.245 eV per atom, from hcp Gd (space group P6_3/mmc, antiferromagnetic in vdW-DF-cx, unlike the real metal) and hcp Ru (space group P6_3/mmc).", "Magnetism: ferromagnetic, with a net moment of 6.84 μB per formula unit (μ₀M = 1.524 T). The moments within atomic spheres, whose radii are about 0.4 of each atom's shortest bond and so grow with it, are Gd 6.97, Ru1 −0.10, Ru2 −0.13 μB.", "This is the lowest state found from nine collinear starts. On the structure relaxed from parallel spins, rougher runs with fewer k-points give the states these energies in meV per Gd, by the share of Gd–Gd pairs that are opposed: parallel, 0; 3/4 at 3.24 Å and none at 5.22 Å, +5.1; 3/4 at 3.24 Å and 2/3 at 5.22 Å, +7.9; half at 3.24 Å and 2/3 at 5.22 Å, +8.2; all at 3.24 Å and none at 5.22 Å, +12.1. With each relaxed and with the full k-points, the best other state lies 6.5 meV per Gd higher. The list leaves out further states, from +8.3 up.", "Band gap (vdW-DF-cx): none, so it is a metal. The density of states at the Fermi level, averaged over about 0.1 eV, is 1.09 per eV per atom. Its spin polarisation is 8%, in favour of the majority spin."]}, "run_times": {"this_calculation": ["VASP, vdW-DF-cx single point, 8 runs (12 atoms, spin-polarised): from 3.6 min (32 k-points, light settings) to 11 min (320 k-points) on 16 vCPUs, summing to 49 min.", "VASP, vdW-DF-cx single point, 5 runs (spin-polarised, light settings): from 9.5 min (24 atoms, 72 k-points) to 2.4 h (48 atoms, 48 k-points) on 32 vCPUs (AMD EPYC), summing to 3.2 h.", "The learned potential PET-OMat, finite-difference Hessian to precondition DFT's relaxation, 3 runs (12 atoms): 7 to 15 s each on 4 vCPUs, summing to 37 s.", "VASP, vdW-DF-cx relaxation, 3 runs (12 atoms, spin-polarised): from 18 min to 22 min (both of those: 320 k-points, 3 steps) on 16 vCPUs, summing to 60 min.", "VASP, vdW-DF-cx single point with band energies (12 atoms, 320 k-points, bands at 64 k-points, spin-polarised): 18 min on 16 vCPUs (AMD EPYC).", "Together these used 135 vCPU-hours."]}}